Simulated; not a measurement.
{"formula": "MnAl2WO8", "space_group": "Cmmm", "property": "magnetic ordering temperature, exchange couplings and magnons", "method": {"name": "r²SCAN+U (U = 1.7 eV on Mn and 3 eV on W) fit to collinear orders' energies, with a classical Monte Carlo", "program": "The DFT code and UppASD 6.0.2", "known_error": "On oxides and fluorides with a U it was mostly too low, and came within a quarter of the measured ordering temperature for 7 of 9 in our first test but only 1 of 11 in a second, where it gave 0.1 to 2 times the measured one, and it was far too high for a ferromagnetic iodide."}, "notes": ["These values belong to the calculated collinear order, which may well not be the real one, and another order would have others.", "The couplings are from the energies of collinear orders, with the relaxed crystal held. 10 runs were made, in cells of up to 24 atoms. The k-meshes have 40 to 48 points.", "They are fitted to E = −Σ J e·e over pairs of unit vectors, so a positive J favours parallel spins. There are 5 couplings, out to 8.5 Å, which take in those of longer bonds. The fit has no separate term for one bond within that reach, at 6.46 Å, so its coupling is either missing or taken in by others. They have as many terms as there are energies, so nothing tests the fit.", "The model leaves out anisotropy, which can hold a collinear order against a small gain.", "The Curie–Weiss temperature is much rougher than an ordering temperature, and can have the wrong sign where couplings compete.", "A coupling's neighbours are the number of such pairs that an atom of its first site has, on average.", "With the same couplings, quantum spins S would have mean-field and Curie–Weiss temperatures (S + 1)/S times as large as these classical ones.", "With a U the couplings and magnons may still be too strong. Classical spins order too low, which can hide that in the temperature.", "The values leave out spin–orbit coupling.", "The remaining notes are on the crystal's structure and ground state.", "In our tests on oxides, the gap in r²SCAN with a U missed measured ones by 0.5 eV on average, and was about as often too wide as too narrow.", "r²SCAN+U can choose the wrong magnetic order, or give one to a crystal that really has none."], "caution": "Some of these results are doubtful; see the notes after them.", "values": {"neel_temperature_K": null, "mean_field_temperature_K": null, "curie_weiss_temperature_K": -20, "model_keeps_the_order": false, "magnon_bandwidth_meV": null, "mean_spins_with_what_they_induce_μB": {"Mn": 3.0}, "chief_couplings": [{"pair": "Mn–Mn", "distance_Å": 4.48, "neighbours": 4, "spins": "half opposed", "J_meV": -0.25}, {"pair": "Mn–Mn", "distance_Å": 5.75, "neighbours": 2, "spins": "opposed", "J_meV": -0.65}, {"pair": "Mn–Mn", "distance_Å": 6.22, "neighbours": 2, "spins": "opposed", "J_meV": -1.41}, {"pair": "Mn–Mn", "distance_Å": 7.29, "neighbours": 8, "spins": "half opposed", "J_meV": 0.02}, {"pair": "Mn–Mn", "distance_Å": 8.47, "neighbours": 4, "spins": "parallel", "J_meV": -0.03}]}, "structure": {"cell": {"a": 6.216, "b": 6.459, "c": 5.751}, "sites": [["Mn", "2a", 0, 0, 0], ["Al", "4l", 0, 0.5, 0.2413], ["W", "2d", 0, 0, 0.5], ["O", "4g", 0.3021, 0, 0], ["O", "4h", 0.3081, 0, 0.5], ["O", "8n", 0, 0.1958, 0.2522]], "relaxed_in": "r²SCAN+U (U = 1.7 eV on Mn and 3 eV on W)", "starting_structure": "a calculated one from the Alexandria database"}, "ground_state": {"method": "r²SCAN+U", "program": "dft", "energy_above_hull_meV_per_atom": 35, "magnetic_order": "antiferromagnetic"}, "notes_on_the_results": {"notes": ["All of one atom's couplings add up to: Mn +4.01 meV. In such a sum each counts as positive where it favours this order. In the model, parallel spins lie 4.5 meV per spin above this order, with the structure held.", "Cooled in UppASD, the model ends in a spiral or canted state, 0.03 meV per spin below this order. That gain is 1.5% of the cooled state's energy. In that state the Mn–Mn pairs at 4.48 Å that are parallel in this order have a mean cosine of −0.10, and the Mn–Mn pairs at 4.48 Å that are opposed in this order have a mean cosine of −0.12.", "In a classical Monte Carlo (UppASD) the cooled state orders at 7.2 K, against 16 K in mean field. Since that state isn't the collinear order that was calculated, neither of its temperatures is given as a value. In one direction the order has next to no stiffness, so the Monte Carlo's figure depends much on the shape of the sample that was simulated, and isn't given as a value."]}, "run_times": {"this_property": ["r²SCAN+U single point, 10 runs (24 atoms, spin-polarised): from 14 s (48 k-points) to 22 s (40 k-points) on 4 vCPUs (AMD EPYC), summing to 3.1 min.", "UppASD, classical Heisenberg Monte Carlo temperature scan with the model's ground state (2 spins and 20 couplings per cell, supercells of some thousands of spins): 3.6 min on 16 vCPUs (AMD EPYC).", "Together these used 71 vCPU-minutes."]}}